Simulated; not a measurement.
{"formula": "BiCuOSe", "space_group": "P4/nmm", "property": "point defect", "of": {"defect": "N on O's site"}, "method": {"name": "HSE06 supercell at one k-point, with the atoms held where r²SCAN left them after a search in PBEsol, and corrected for its size", "program": "VASP 6.6.1, with our DFT code for the band gap and the permittivities, and pydefect 0.10.1 for the correction"}, "notes": ["Charges from +1 to −1 were calculated, in a supercell of 64 atoms whose images lie 11.1 Å apart. There, at one mean-value k-point, away from Γ, VASP relaxed ten defect structures with PBEsol, and then, with r²SCAN, the best at each charge that the defect held. A relaxation stops, often at its first step in the second functional, once it is predicted to gain under 4 meV more in the first or 8 meV in the second, and that gain is counted. One that runs out of steps may have up to 50 meV left. The size correction (after Kumagai and Oba) uses a static permittivity of 40 to 136 by axis.", "Only the nearest neighbours are listed, so longer bonds may be left out.", "A shallow level's depth isn't the hybrid's own, since the model takes its mass and permittivity from the study in r²SCAN.", "The remaining notes are on the crystal's structure and ground state.", "The ground state's two gaps alone don't show whether spin–orbit coupling has inverted the bands.", "r²SCAN puts Cu's and Ag's filled d levels too high, so such a compound's gap is typically 0.6 to 1.1 eV too narrow, and can close.", "With spin–orbit coupling a gap in r²SCAN is usually too narrow, unless the bands are inverted, so it needn't be nearer the real one than the gap without."], "caution": "Some of these results are doubtful; see the notes after them.", "values": {"host_band_gap_eV": 1.13, "stable_charges": [0, -1], "transition_levels": [{"charges": "0/-1", "above_valence_band_eV": 0.0, "below_conduction_band_eV": 1.13, "kind": "shallow acceptor"}]}, "structure": {"origin_choice": 2, "cell": {"a": 3.916, "c": 9.035}, "sites": [["Bi", "2c", 0.25, 0.25, 0.3612], ["Cu", "2a", 0.75, 0.25, 0], ["O", "2b", 0.75, 0.25, 0.5], ["Se", "2c", 0.25, 0.25, 0.8276]], "relaxed_in": "r²SCAN", "starting_structure": "a calculated one from the Materials Project"}, "ground_state": {"method": "r²SCAN", "program": "our DFT code", "energy_above_hull_meV_per_atom": 0, "magnetic_order": "none"}, "notes_on_the_results": {"notes": ["VASP then ran HSE06 on two of the defect's structures and on the perfect cell, with the atoms held. Those are the states that were stable in r²SCAN or might become so, and the hybrid hasn't tested any other charge. The valence-band top is the perfect cell's highest level, moved by r²SCAN's step from its k-point to the true top, and the gap of 1.1 eV is HSE06's by our DFT code. These values leave out spin–orbit coupling, which narrows the ground state's gap by 0.35 eV.", "As the Fermi level rises through the gap, the defect's charge goes from 0 to −1. (0/−1) is shallow: no deeper state of its hole was found, and a hydrogen-like model with a calculated band mass of 0.61 free-electron masses binds it by under 0.01 eV. No positive state was found to be stable in the gap.", "Counting from the valence-band top, the study from r²SCAN's energies, in the same gap, has (0/−1) shallow, under 0.01 eV from the valence-band top by a hydrogen-like model.", "At a charge of −1, it has 4 Bi at 2.26 Å and 4 O at 2.81 Å, where O had 4 Bi at 2.33 Å and 4 O at 2.77 Å.", "In HSE06 some of the charge is in a band at a charge of 0, so that state is left out.", "These further numbers aren't settled. A state at a charge of 0 isn't counted, since some of the charge is in a band. If it is counted, then by HSE06's own states, at 0 and −1, (0/−1) lies 0.07 eV above the valence-band top. The energy of so spread a hole depends on the cell. At its one k-point, the perfect crystal's highest filled level lies 0.11 eV below the valence-band top, and the hole gains up to 0.12 eV by exchange with itself."], "on_the_method": {"known_error": "Only two deep acceptors' levels were checked, which were 0.06 and 0.13 eV deeper than measured."}}, "run_times": {"this_property": ["Our DFT code, r²SCAN single point (8 atoms, 64 k-points): 7 s on 4 vCPUs (Intel Xeon).", "Our DFT code, r²SCAN single point (8 atoms, 256 k-points): 6 s on 4 vCPUs (Intel Xeon).", "Our DFT code, HSE06 single point with band energies (8 atoms, 147 k-points, bands at 6 k-points): 1.7 min on 16 vCPUs (Intel Xeon).", "Our DFT code, r²SCAN single point with band energies (8 atoms, 128 k-points, bands at 4 k-points): 8 s on 4 vCPUs (Intel Xeon).", "Our DFT code, r²SCAN DFPT Γ-point phonons, permittivity and Born charges with their ground state (8 atoms, 256 k-points, 1,014-point k-mesh for the density and further k-points of its own for the field's response): 2.1 min on 4 vCPUs (AMD EPYC 9R45).", "Our DFT code, r²SCAN DFPT Γ-point phonons with their ground state (8 atoms, 1,152 k-points): 6 s on one H100 GPU.", "pydefect, finite-size charge corrections, 10 runs: 2 to 3 s each on 4 vCPUs (AMD EPYC), summing to 22 s.", "Its runs, timed or not, include those on the perfect crystal, and the semilocal search for the defect's structures."]}}